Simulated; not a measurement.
{"formula": "Cs2Sn(IO3)6", "space_group": "R-3", "property": "phonon spectrum", "method": {"name": "harmonic phonons by finite displacements in r²SCAN", "program": "The DFT code for the forces and phonopy 4.13 for the interpolation, with our own scripts for the force constants and sums", "known_error": "In our tests of r²SCAN on insulators without moments, the highest optical frequency at Γ, without any longitudinal shift, was typically 1.3% from the measured one (91 crystals) and the entropy at 298 K 1.2% (62), with nine in ten within about 6 and 4%, but one soft polar mode was 30% too low."}, "notes": ["The force constants are from frozen waves at 4 distinct wavevectors, on a superlattice that is at least 15 Å across.", "The LO–TO splitting is from Born charges and ε∞ found by perturbation theory with r²SCAN.", "The optical frequencies at Γ are without the shift of the longitudinal modes.", "The sums over the modes are given whether or not the crystal survives to each temperature, and leave out anharmonicity and thermal expansion.", "An instability between the calculated wavevectors could be missed, as could a weak one to a uniform strain.", "The Debye temperature is that of a Debye spectrum with the same mean frequency, and can lie far from the usual one, which rests on the sound waves.", "The dispersion's lines are in the reciprocal axes of the conventional cell, and run from Γ up to the wave that doubles the primitive cell. A point with * is interpolated, which is least sure for the lowest branches, and can make a real mode imaginary. At ζ = 0 the longitudinal modes have their shift for that direction.", "Wavevectors q are in the reciprocal axes of the conventional cell.", "The values leave out spin–orbit coupling.", "The remaining notes are on the crystal's structure and ground state.", "The gap in r²SCAN is typically 20 to 30% too narrow, by our tests."], "values": {"has_imaginary_modes": false, "highest_frequency_cm-1": 839, "optical_frequencies_at_gamma_cm-1": [46, 53, 53, 60, 60, 61, 71, 71, 81, 84, 88, 88, 89, 98, 98, 101, 101, 109, 110, 110, 123, 126, 129, 132, 144, 144, 152, 157, 157, 170, 170, 174, 185, 185, 200, 200, 234, 239, 239, 256, 268, 268, 297, 303, 303, 311, 311, 326, 343, 348, 348, 352, 352, 373, 411, 411, 417, 422, 422, 438, 660, 660, 707, 707, 730, 745, 746, 773, 773, 775, 775, 784, 804, 804, 819, 828, 828, 832], "highest_longitudinal_frequency_at_gamma_cm-1": 838, "frequencies_at_zone_boundary_cm-1": {"q = (1/2, 0, 1/2)": [35, 39, 43, 45, 53, 56, 56, 59, 62, 67, 73, 76, 79, 81, 83, 94, 97, 100, 102, 104, 106, 107, 118, 125, 126, 129, 132, 136, 147, 154, 155, 165, 166, 170, 182, 184, 188, 195, 207, 230, 232, 242, 253, 264, 267, 299, 302, 309, 316, 317, 325, 345, 348, 349, 359, 367, 368, 410, 412, 420, 422, 425, 442, 657, 677, 695, 719, 735, 756, 758, 762, 781, 781, 784, 795, 806, 817, 818, 829, 831, 833], "q = (0, 1/2, 1)": [40, 42, 44, 51, 52, 52, 58, 65, 67, 68, 70, 79, 82, 84, 86, 90, 93, 94, 98, 99, 107, 108, 112, 119, 124, 128, 133, 140, 141, 153, 163, 165, 166, 169, 183, 186, 188, 193, 198, 222, 237, 243, 253, 258, 261, 302, 308, 310, 316, 320, 326, 339, 352, 356, 361, 368, 371, 406, 413, 423, 424, 429, 437, 660, 689, 691, 711, 739, 746, 753, 774, 779, 780, 782, 800, 805, 813, 821, 823, 832, 835], "q = (0, 0, 3/2)": [40, 40, 51, 56, 56, 58, 58, 61, 61, 66, 68, 69, 69, 78, 90, 90, 98, 98, 99, 101, 108, 113, 113, 115, 132, 132, 132, 136, 136, 138, 154, 166, 166, 177, 178, 189, 189, 193, 193, 228, 228, 244, 247, 259, 259, 312, 312, 315, 315, 320, 322, 339, 356, 356, 363, 369, 369, 408, 408, 421, 428, 428, 435, 678, 678, 694, 694, 751, 758, 758, 766, 766, 779, 790, 805, 805, 813, 822, 823, 823, 836]}, "dispersion_cm-1": {"(ζ, 0, 0)": {"ζ = 0": [0, 0, 0, 46, 53, 53, 60, 61, 66, 71, 71, 81, 84, 88, 89, 93, 98, 98, 101, 102, 109, 110, 110, 123, 126, 129, 131, 144, 152, 157, 157, 158, 170, 173, 174, 185, 185, 200, 203, 234, 239, 239, 256, 268, 275, 297, 303, 303, 311, 319, 326, 343, 348, 352, 352, 369, 373, 411, 411, 417, 422, 430, 438, 660, 660, 707, 730, 745, 745, 759, 773, 775, 775, 784, 787, 804, 817, 819, 828, 828, 832], "ζ = 3/4*": [39, 43, 47, 47, 52, 56, 58, 62, 66, 68, 72, 75, 79, 84, 87, 89, 93, 95, 96, 99, 106, 113, 115, 119, 127, 130, 133, 138, 143, 145, 156, 164, 166, 172, 181, 188, 190, 195, 198, 229, 232, 241, 253, 258, 262, 304, 309, 311, 315, 317, 327, 341, 350, 351, 365, 368, 370, 409, 410, 422, 425, 428, 436, 665, 679, 695, 712, 742, 747, 750, 774, 777, 779, 783, 800, 806, 815, 820, 826, 828, 838], "ζ = 3/2": [40, 42, 44, 51, 52, 52, 58, 65, 67, 68, 70, 79, 82, 84, 86, 90, 93, 94, 98, 99, 107, 108, 112, 119, 124, 128, 133, 140, 141, 153, 163, 165, 166, 169, 183, 186, 188, 193, 198, 222, 237, 243, 253, 258, 261, 302, 308, 310, 316, 320, 326, 339, 352, 356, 361, 368, 371, 406, 413, 423, 424, 429, 437, 660, 689, 691, 711, 739, 746, 753, 774, 779, 780, 782, 800, 805, 813, 821, 823, 832, 835]}, "(ζ, ζ, 0)": {"ζ = 0": [0, 0, 0, 46, 53, 53, 60, 61, 66, 71, 71, 81, 84, 88, 89, 93, 98, 98, 101, 102, 109, 110, 110, 123, 126, 129, 131, 144, 152, 157, 157, 158, 170, 173, 174, 185, 185, 200, 203, 234, 239, 239, 256, 268, 275, 297, 303, 303, 311, 319, 326, 343, 348, 352, 352, 369, 373, 411, 411, 417, 422, 430, 438, 660, 660, 707, 730, 745, 745, 759, 773, 775, 775, 784, 787, 804, 817, 819, 828, 828, 832], "ζ = 1/3*": [29, 36, 45, 48, 53, 55, 56, 63, 65, 70, 72, 78, 82, 84, 85, 90, 94, 97, 98, 100, 107, 111, 113, 122, 125, 128, 131, 138, 142, 153, 160, 166, 168, 171, 176, 185, 188, 198, 203, 226, 233, 241, 256, 262, 262, 300, 307, 309, 316, 318, 325, 341, 351, 355, 359, 369, 371, 407, 412, 421, 424, 429, 437, 660, 678, 696, 724, 737, 746, 753, 773, 777, 778, 784, 795, 810, 811, 819, 826, 831, 835], "ζ = 1/2": [40, 42, 44, 51, 52, 52, 58, 65, 67, 68, 70, 79, 82, 84, 86, 90, 93, 94, 98, 99, 107, 108, 112, 119, 124, 128, 133, 140, 141, 153, 163, 165, 166, 169, 183, 186, 188, 193, 198, 222, 237, 243, 253, 258, 261, 302, 308, 310, 316, 320, 326, 339, 352, 356, 361, 368, 371, 406, 413, 423, 424, 429, 437, 660, 689, 691, 711, 739, 746, 753, 774, 779, 780, 782, 800, 805, 813, 821, 823, 832, 835]}, "(0, 0, ζ)": {"ζ = 0": [0, 0, 0, 46, 53, 53, 60, 60, 67, 71, 71, 81, 88, 88, 89, 95, 98, 98, 101, 101, 110, 110, 110, 126, 129, 131, 136, 144, 144, 152, 157, 157, 170, 170, 174, 185, 185, 200, 200, 234, 239, 239, 257, 268, 268, 302, 303, 303, 311, 311, 326, 343, 348, 348, 352, 352, 379, 411, 411, 417, 422, 422, 448, 660, 660, 707, 707, 730, 745, 773, 773, 775, 775, 784, 804, 804, 812, 828, 828, 832, 838], "ζ = 3/4*": [38, 38, 50, 51, 51, 55, 57, 57, 61, 67, 67, 78, 83, 83, 85, 91, 91, 93, 102, 102, 110, 113, 113, 121, 130, 133, 133, 134, 147, 149, 149, 161, 169, 169, 187, 187, 188, 194, 194, 236, 236, 238, 253, 261, 261, 304, 307, 307, 316, 316, 327, 341, 348, 348, 365, 365, 370, 410, 410, 421, 425, 425, 440, 667, 667, 704, 704, 739, 750, 750, 767, 780, 781, 781, 804, 804, 814, 825, 825, 829, 839], "ζ = 3/2": [40, 40, 51, 56, 56, 58, 58, 61, 61, 66, 68, 69, 69, 78, 90, 90, 98, 98, 99, 101, 108, 113, 113, 115, 132, 132, 132, 136, 136, 138, 154, 166, 166, 177, 178, 189, 189, 193, 193, 228, 228, 244, 247, 259, 259, 312, 312, 315, 315, 320, 322, 339, 356, 356, 363, 369, 369, 408, 408, 421, 428, 428, 435, 678, 678, 694, 694, 751, 758, 758, 766, 766, 779, 790, 805, 805, 813, 822, 823, 823, 836]}}, "density_of_states": {"bin_width_cm-1": 50, "percent_of_modes": [5, 18, 13, 11, 5, 4, 9, 5, 7, 0, 0, 0, 0, 3, 3, 8, 8]}, "mean_frequency_cm-1": 323, "mean_frequency_by_element_cm-1": {"Cs": 71, "Sn": 202, "I": 191, "O": 402}, "debye_temperature_of_the_mean_frequency_K": 619, "widest_gap_cm-1": 209, "branch_groups": [{"branches": 39, "range_cm-1": [0, 207], "kinetic_energy_percent": {"O": 44, "I": 36, "Cs": 15}}, {"branches": 6, "range_cm-1": [222, 275], "kinetic_energy_percent": {"O": 82, "Sn": 12}}, {"branches": 6, "range_cm-1": [297, 328], "kinetic_energy_percent": {"O": 90}}, {"branches": 6, "range_cm-1": [338, 379], "kinetic_energy_percent": {"O": 86, "I": 13}}, {"branches": 6, "range_cm-1": [406, 448], "kinetic_energy_percent": {"O": 86}}, {"branches": 18, "range_cm-1": [657, 839], "kinetic_energy_percent": {"O": 90}}], "zero_point_energy_meV_per_atom": 60.0, "vibrational_free_energy_meV_per_atom": {"50 K": 59, "100 K": 56, "200 K": 41, "298 K": 17, "600 K": -92, "1000 K": -292}, "vibrational_entropy_J_per_K_mol_atoms": {"50 K": 3.7, "100 K": 9.6, "200 K": 19.3, "298 K": 26.6, "600 K": 41.7, "1000 K": 53.8}, "isochoric_heat_capacity_J_per_K_mol_atoms": {"50 K": 6.1, "100 K": 11.2, "200 K": 16.7, "298 K": 19.6, "600 K": 23.1, "1000 K": 24.2}, "isochoric_specific_heat_at_298_K_J_per_g_K": 0.369, "mean_on_site_force_constant_N_per_m": {"Cs": 45, "Sn": 403, "I": 598, "O": 216}, "rms_displacement_along_one_axis_at_298_K_Å": {"Cs": 0.125, "Sn": 0.093, "I": 0.102, "O": 0.139}, "rms_displacement_along_one_axis_at_0_K_Å": {"Cs": 0.045, "Sn": 0.035, "I": 0.038, "O": 0.069}, "rms_displacement_by_axis_at_298_K_Å": {"Cs": {"c": 0.117, "perpendicular to c": 0.13}, "Sn": {"c": 0.096, "perpendicular to c": 0.092}, "I": {"c": 0.107, "perpendicular to c": 0.099}, "O": {"c": 0.14, "perpendicular to c": 0.139}}}, "structure": {"cell": {"a": 11.768, "c": 11.804}, "sites": [["Cs", "6c", 0, 0, 0.3385], ["Sn", "3a", 0, 0, 0], ["I", "18f", 0.0227, 0.4065, 0.7766], ["O", "18f", 0.0348, 0.5738, 0.3598], ["O", "18f", 0.0557, 0.1544, 0.1094], ["O", "18f", 0.0594, 0.5375, 0.13]], "relaxed_in": "r²SCAN", "starting_structure": "a calculated one from the Materials Cloud three-dimensional crystals database, as copied in the data set Massive Atomic Diversity"}, "ground_state": {"method": "r²SCAN", "program": "dft", "energy_above_hull_meV_per_atom": 0, "magnetic_order": "none"}, "notes_on_the_results": {"notes": ["The zone's boundary is listed only where a wave doubles the cell. The softest mode there has 54% of its kinetic energy on I, 32% on O and 14% on Cs. O moves furthest."]}, "run_times": {"this_property": ["r²SCAN single point (27 atoms, 24 k-points): 17 s on 4 vCPUs (AMD EPYC).", "r²SCAN single point, 127 runs: from 6 s (27 atoms, 24 k-points) to 38 s (54 atoms, 12 k-points) on 16 vCPUs, summing to 44 min.", "r²SCAN DFPT permittivity and Born charges with their ground state (27 atoms, 3×3×3 k-mesh, further k-points of its own for the field's response): 16 s on 16 vCPUs (Intel Xeon).", "phonopy, phonon spectrum and thermal properties from given force constants (27 atoms): 9 s on 4 vCPUs (Intel Xeon).", "phonopy, phonon density of states from given force constants (27 atoms): 2 s on 4 vCPUs (Intel Xeon).", "phonopy, phonon dispersion from given force constants (27 atoms): 2 s on 4 vCPUs (Intel Xeon).", "Together these used 12 vCPU-hours."]}}